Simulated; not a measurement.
{"formula": "TlCr5Se8", "space_group": "C2/m", "property": "the gap in a hybrid made for molecules, with unscreened exchange at long range", "method": {"name": "a long-range corrected hybrid, starting from the crystal as relaxed in r²SCAN", "program": "dft", "settings": {"hybrid": "CAM-B3LYP"}, "run_in": "CAM-B3LYP", "as_run": ["The DFT code calculated the crystal as relaxed in r²SCAN, with no atom moved and in its magnetic order, in CAM-B3LYP, which has 19% exact exchange at short range and 65% at long range, with parameters fitted to molecules."], "in_general": "CAM-B3LYP (Yanai et al., 2004) and LC-ωPBE (Vydrov and Scuseria, 2006) lack a crystal's screening. Spin–orbit coupling and zero-point motion are left out. Allowing for those, in our tests CAM-B3LYP's gaps were 1 to 3 eV too wide in semiconductors and main-group oxides, and LC-ωPBE's 4 to 5, reaching 5 and 7 with partly filled d shells. CAM-B3LYP was within about 1 eV in alkali halides and alkaline-earth fluorides. The DFT code gives the levels and the moments. Our own scripts find the band edges, taking levels between the k-mesh's points from a like hybrid of shorter range.", "caveats": ["Spin–orbit coupling, which is left out, may narrow this gap. In our tests on 202 insulators with thallium, pooled over methods from PBE and r²SCAN to hybrids and G₀W₀, it took 0.15 eV off the gap in the median, and up to 1.0."]}, "notes": ["The DFT code calculated the crystal as relaxed in r²SCAN, with no atom moved and in its magnetic order, in CAM-B3LYP, which has 19% exact exchange at short range and 65% at long range, with parameters fitted to molecules."], "structure": {"cell": {"a": 18.949, "b": 3.665, "c": 9.089, "beta": 105.32}, "sites": [["Tl", "2a", 0, 0, 0], ["Cr", "2d", 0, 0.5, 0.5], ["Cr", "4i", 0.1578, 0, 0.4743], ["Cr", "4i", 0.2044, 0, 0.8343], ["Se", "4i", 0.0761, 0, 0.6515], ["Se", "4i", 0.2619, 0, 0.3441], ["Se", "4i", 0.3299, 0, 0.0109], ["Se", "4i", 0.4164, 0, 0.6775]], "relaxed_in": "r²SCAN", "starting_structure": "a measured one from the Crystallography Open Database"}, "values": {"band_gap_by_CAM-B3LYP_in_eV": 3.31}, "notes_on_the_results": {"notes": ["Band gap (CAM-B3LYP): 3.31 eV, indirect, from the zone-boundary point k = (0, 0, 0.5) to a point near k = (0, 0.16, 0). Both edges belong to the majority spin. The least direct gap within one spin is 3.48 eV, at a point near k = (0, 0.16, 0). Spin–orbit coupling, which is left out, may narrow this gap. In our tests on 202 insulators with thallium, pooled over methods from PBE and r²SCAN to hybrids and G₀W₀, it took 0.15 eV off the gap in the median, and up to 1.0. r²SCAN's own gap is 0.42 eV, from the zone-boundary point k = (1, 0, −0.5) to a point near k = (1, 0.47, −0.5), and its least direct gap within one spin is 0.65 eV. Here k is in the reciprocal axes of the conventional cell.", "Moments in CAM-B3LYP: Cr1 2.95 (2.89 before), Cr2 2.99 (2.94 before), Cr3 2.99 (2.94 before), Se3 0.17 (0.15 before) μB, with a net moment of 15.00 μB per formula unit."]}, "run_times": {"this_calculation": ["CAM-B3LYP single point (14 atoms, 36 k-points, spin-polarised): 2.6 min on 16 vCPUs (AMD EPYC).", "The DFT code, double-range-separated hybrid single point with band energies (14 atoms, 36 k-points, bands at 10 k-points, spin-polarised): 6.2 min on 16 vCPUs (AMD EPYC).", "Together these used 2.4 vCPU-hours."]}}